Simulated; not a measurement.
{"formula": "Fr2PuO2Cl4", "space_group": "C2/m", "property": "band gap", "method": {"name": "HSE06, without phonons or spin–orbit coupling", "program": "dft", "known_error": "We have no test on such magnets, and in our tests on four magnetic dioxides of actinides HSE06 missed the measured gap by 0.3 eV on average."}, "notes": ["The least direct gap is taken within one spin.", "Spin–orbit coupling, which is left out, splits a partly filled f shell, and may change this gap markedly.", "Coordinates of k are in the reciprocal axes of the conventional cell.", "The remaining notes are on the crystal's structure and ground state.", "Nearly all the compounds of Fr from which the hull is built are copies of like elements' compounds, so a missing competing phase is likelier than usual.", "A partly filled 5f shell has several states in r²SCAN, and a calculation can end in one that is up to 0.1 eV per atom above the lowest, with another gap and another ranking of the magnetic orders.", "r²SCAN puts the filled 5f levels of plutonium too high and the empty ones too low, so the real gap may be much wider than r²SCAN's, as it was by 1.5 to 2 eV in our tests of three dioxides.", "r²SCAN+rVV10 can choose the wrong magnetic order, or give one to a crystal that really has none."], "caution": "The crystal's structure or ground state is in some doubt; see the notes after the results.", "values": {"band_gap_eV": 2.78, "gap_type": "indirect", "valence_top_at": "zone-boundary point k = (0, 0, 0.5)", "conduction_bottom_at": "zone-boundary point k = (0.5, 0.5, 0)", "least_direct_gap_eV": 2.88, "least_direct_gap_at": "zone-boundary point k = (0, 0, 0.5)", "band_gap_with_spin_orbit_eV": null}, "structure": {"cell": {"a": 11.947, "b": 7.688, "c": 5.874, "beta": 100.25}, "sites": [["Fr", "4i", 0.3361, 0, 0.6795], ["Pu", "2a", 0, 0, 0], ["O", "4i", 0.1134, 0, 0.2328], ["Cl", "8j", 0.0998, 0.2501, 0.7946]], "relaxed_in": "r²SCAN+rVV10", "starting_structure": "a guess, made by putting other elements into another crystal's structure, with its cell estimated from like compounds, by learned potentials and a fit to DFT's volumes"}, "ground_state": {"method": "r²SCAN+rVV10", "program": "dft", "energy_above_hull_meV_per_atom": 0, "band_gap_eV": 1.32, "band_gap_with_spin_orbit_eV": 1.25, "magnetic_order": "ferromagnetic", "kind_of_order_is_decided_in_this_method": false}, "notes_on_the_results": {"notes": ["Both edges belong to the majority spin.", "HSE06 with spin–orbit coupling isn't set up here for magnets. The change that the coupling makes in r²SCAN+rVV10 would leave a gap of 2.70 eV, but what it does to this partly filled shell there needn't hold in HSE06.", "The remaining notes are on the crystal's structure and ground state.", "The ground state's moments on plutonium are the spins alone, without the orbital moments that spin–orbit coupling brings. The real moments on plutonium, and their order, may be quite different, or they may vanish.", "The magnetic order is undecided, since the lowest states are too close to rank with confidence.", "The gap depends on the order: in r²SCAN+rVV10 and on the same k-points, another state, with opposed spins and no net moment, has a gap that is 0.06 eV wider."]}, "run_times": {"this_property": ["HSE06 single point with band energies, 2 runs (9 atoms, 36 k-points, bands at 4 k-points, spin-polarised): 7.8 to 13 min each on 16 vCPUs (Intel Xeon).", "PBEsol+U single point, 3 runs (9 atoms, 8 k-points, spin-polarised): 14 to 48 s each on 4 vCPUs (Intel Xeon), summing to 92 s.", "PBEsol+U search for the lowest filling of the orbitals (9 atoms, 8 k-points, spin-polarised, light settings): 55 s on 4 vCPUs (Intel Xeon).", "Together these used 5.7 vCPU-hours."]}}